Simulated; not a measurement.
{"molecule": "Re(OH)", "what": "How hydroxorhenium ionises, takes up an electron and breaks into ions, in the gas", "formula": "HORe", "ligands": {"OH": "hydroxo"}, "about": "Each species is calculated as one molecule in vacuum, in its lowest form found. Molecules are chosen to fill series, and some have never been made.", "series": ["The ions of M(OH), in the gas", "The ions of ReX, in the gas", "The ions of ReOₙ(OH), in the gas", "The ions of Re(OH)ₙ, in the gas", "Ions by the loss of OH from M(OH), in the gas", "Ions by the loss of X from ReX, in the gas", "Ions by the loss of OH from ReOₙ(OH), in the gas", "Ions by the loss of OH from Re(OH)ₙ, in the gas"], "method": {"program": "PySCF 2.15.1, with density fitting. Our own code converges most of its orbitals, by direct minimisation, moves the atoms, and does some of its sums in a faster order.", "structures": "Relaxed in ωB97X-D3(BJ) and def2-TZVP (def2-SVP on C and H past 12 atoms), with core potentials beyond Kr, and with diffuse s and p functions for an anion. Differences of its forces gave the harmonic vibrations. Hirshfeld's charges and spins rest on spherical, spin-restricted Hartree–Fock atoms in their ground configurations, with fractional fillings.", "search": "A neutral's shapes, conformers and spins were searched with the learned potential OrbMol-v2, and then with DFT. Each ion was relaxed in its likely spins, first in def2-SVP, from the neutral's structure, from forms that the potential proposed and, with up to 8 atoms, from stretched and bent ones. It's the lowest form that any start reached, even if its bonds changed. Other isomers weren't searched for, and may lie lower.", "energies": "Differences of single points on those structures, with all electrons and scalar relativity (X2C), in x2c-TZVPPall with diffuse s, p and d functions (on H, x2c-TZVPall with a diffuse s). Each electronic state is the lowest found in ωB97X-D3(BJ), and the other methods start from it. Open shells are unrestricted, and so is a singlet where that was found to lower it. The main method is ωB97M-V, whose VV10 term is added after convergence, and B2GP-PLYP is a double hybrid. Each species has the spin that is lowest in ωB97M-V, unless all three other functionals put another lower. PBE0, and r²SCAN more so, tend to spread a hole or an extra electron too widely, which makes such ions too stable. An anion counts only if it holds its electron, in ωB97M-V and at its own structure, since the energy of one that doesn't depends on the basis.", "CCSD(T)": "On BHandHLYP's determinant of the same state, in x2c-QZVPPall with diffuse s to f functions (on H, x2c-TZVPPall with diffuse s and p). The empty orbitals are cut to the natural ones with fillings over about 10⁻⁴, and MP2 adds the rest. The valence is correlated, with the outer core of groups 1 to 12 and the filled d shell of groups 13 and 14. It isn't extrapolated to a complete basis.", "shared_terms": "Every method's value includes the same spin–orbit shift, from two-component X2C with Boettger's screening, in a split-valence basis, with 30% exact and 70% non-collinear Slater exchange, whose spin part is scaled where a transition metal's spin would otherwise change. In tests that scaling itself lowered a state by up to 0.14 eV (2% of an ionisation energy), and which states had it isn't recorded. The shift can also miss much of a degenerate level's lowering, which matters most in small radicals of heavy metals. Adiabatic values and thresholds are for 0 K, with the same unscaled zero-point energies. Vertical ones have none. An affinity is positive where the anion lies below the neutral.", "neutrals_whose_search_was_refined_in_PBE0-D3(BJ)_in_dft": ["OH"]}, "checks_against_measurements": ["On 24 measured vertical ionisation energies of transition metals' compounds (d⁰ and d¹⁰ halides and oxides, metallocenes and two carbonyls), ωB97M-V is off by a mean of 0.22 eV (2.3%), which passes the limit of 5% that was set beforehand, as do its trends. It had no case like this one, so this counts as unchecked.", "On 23 measured adiabatic ionisation energies of transition metals' compounds (small oxides, carbonyls, Cp compounds and three monofluorides), ωB97M-V is off by a mean of 0.22 eV (2.9%), which passes the limit of 5% that was set beforehand, as do its trends. It had no case like this one, so this counts as unchecked.", "On 36 measured adiabatic electron affinities of transition metals' compounds (mostly oxides and carbonyls, with only two halides), ωB97M-V is off by a mean of 0.20 eV (9.8%), which passes the limit of 12% that was set beforehand, as do its trends. It had no case like this one, so this counts as unchecked.", "On 14 measured vertical detachment energies (two thirds of them of metal halides' closed-shell anions), ωB97M-V is off by a mean of 0.13 eV (2.7%), but that is too few to judge. It gave no value for 1 more. Its mean signed error is -2.0%, and its largest is 0.22 eV. Its differences between related molecules are 17% off, and 5 of the 5 that are clearly not zero have the right sign. The other methods' mean errors are PBE0-D3(BJ) 11.1% on 14, r²SCAN-D4 15.0% on 14, B2GP-PLYP-D3(BJ) 5.4% on 14, CCSD(T) 1.2% on 14.", "On 16 measured thresholds of dissociative ionisation (of halomethanes, three hydrides and three carbonyls), ωB97M-V is off by a mean of 0.25 eV (2.1%), which passes the limit of 3% that was set beforehand, as do its trends. It had no case like this one, so this counts as unchecked.", "Vertical affinities and the other thresholds have no check of their own."], "check_of_the_search": "120 of these molecules, of up to 25 atoms, were drawn at random and calculated again from other starts, with twice the search. Of 63 main-group ones, 59 kept their ionisation energies and adiabatic affinity within 0.05 eV (about 0.5% of an ionisation energy), and in 1 a value changed by over 0.2 eV or only one search found the ion. Of 57 with a transition metal, 54 kept their ionisation energies and adiabatic affinity within 0.05 eV (about 0.5% of an ionisation energy), and in none a value changed by over 0.2 eV or only one search found the ion.", "check_in_a_second_code": "Psi4 1.11 repeated ωB97M-V's single points for 56 small molecules drawn at random, from its own first guess and with no search for the electronic state. Of 99 adiabatic ionisation energies and affinities, 88 agree within 0.02 eV (about 0.2% of an ionisation energy, or 1% of an affinity), and 9 differ by over 0.1 eV. In 8 of those Psi4's total energies are the higher, as they would be if it stopped in a higher state. The median difference is 0.3 meV. ", "doubts": ["Some of these results are doubtful; see the notes after them."], "ionisation": {"vertical_ionisation_energy": {"eV": {"ωB97M-V": 8.0, "PBE0-D3(BJ)": 7.63, "r²SCAN-D4": 7.54, "B2GP-PLYP-D3(BJ)": 7.85, "CCSD(T)": 7.81}, "agreement": "They agree on its sign, and span 0.46 eV (6% of ωB97M-V's).", "of_which_eV": {"spin–orbit": 0.28}}, "adiabatic_ionisation_energy": {"eV": {"ωB97M-V": 7.94, "PBE0-D3(BJ)": 7.57, "r²SCAN-D4": 7.5, "B2GP-PLYP-D3(BJ)": 7.8, "CCSD(T)": 7.78}, "agreement": "They agree on its sign, and span 0.44 eV (6% of ωB97M-V's).", "of_which_eV": {"zero-point": 0.0, "spin–orbit": 0.27}}, "the_ion's_relaxation_from_the_neutral's_structure_in_ωB97M-V_eV": -0.05, "the_orbital_that_is_emptied_in_ωB97M-V": {"percent_on": {"Re 6s": 80, "Re 5d": 18}, "rms_radius_Å": 1.8, "without_that_electron_it_is_a": "sextet"}}, "attachment": {"vertical_electron_affinity": {"eV": {"ωB97M-V": 0.49, "PBE0-D3(BJ)": 0.58, "r²SCAN-D4": 0.59, "B2GP-PLYP-D3(BJ)": 0.48, "CCSD(T)": 0.63}, "agreement": "They agree on its sign, and span 0.15 eV (31% of ωB97M-V's).", "of_which_eV": {"spin–orbit": -0.24}}, "adiabatic_electron_affinity": {"eV": {"ωB97M-V": 0.7, "PBE0-D3(BJ)": 0.72, "r²SCAN-D4": 0.74, "B2GP-PLYP-D3(BJ)": 0.68, "CCSD(T)": 0.87}, "agreement": "They agree on its sign, and span 0.19 eV (27% of ωB97M-V's).", "of_which_eV": {"zero-point": 0.03, "spin–orbit": -0.29}}, "anion's_vertical_detachment_energy": {"eV": {"ωB97M-V": 1.04, "PBE0-D3(BJ)": 1.1, "r²SCAN-D4": 1.11, "B2GP-PLYP-D3(BJ)": 1.05, "CCSD(T)": 1.18}, "agreement": "They agree on its sign, and span 0.14 eV (13% of ωB97M-V's).", "of_which_eV": {"spin–orbit": -0.29}}, "the_ion's_relaxation_from_the_neutral's_structure_in_ωB97M-V_eV": -0.24, "the_extra_electron's_orbital_in_the_relaxed_anion_in_ωB97M-V": {"percent_on": {"Re 5d": 35, "Re 6s": 24, "O 2p": 15, "beyond the free atoms' filled and partly filled shells": 24}, "rms_radius_Å": 2.0, "without_that_electron_it_is_a": "quintet"}}, "breaking": {"a_threshold_is": "The least energy that an electron has to bring, for two parts at rest in their lowest forms. An ion can appear later than that, since no barrier or rate of breaking is calculated, and attachment happens only at the molecule's resonances, which aren't calculated either. A negative threshold means that the step gives out energy. To break a bond into neutrals or an ion pair, an electron usually has to excite the molecule first, which can take several eV more than the energy given. Only the breaks that are listed were calculated, and another, such as one within a ligand or the loss of H2 or HX, may need less.", "breaks": [{"parts": [{"species": "Re", "name": "rhenium atom", "spins": {"Re": "sextet", "Re⁺": "septet"}, "in_ωB97M-V_eV": {"adiabatic ionisation energy": 7.96}, "notes": ["No form of Re⁻ was found that holds its electron and lies less than 1 eV above Re, in ωB97X-D3(BJ) and without zero-point energy."]}, {"species": "OH", "name": "hydroxyl radical", "spins": {"OH": "doublet", "OH⁺": "triplet", "OH⁻": "singlet"}, "in_ωB97M-V_eV": {"adiabatic ionisation energy": 12.98, "adiabatic electron affinity": 1.7}}], "thresholds": [{"bond dissociation energy at 0 K": "Re(OH) → Re + OH", "eV": {"ωB97M-V": 3.54, "PBE0-D3(BJ)": 3.6, "r²SCAN-D4": 3.8, "B2GP-PLYP-D3(BJ)": 3.56, "CCSD(T)": 3.42}, "agreement": "They agree on its sign, and span 0.38 eV (11% of ωB97M-V's).", "of_which_eV": {"zero-point": -0.1, "spin–orbit": 0.34}}, {"dissociative ionisation": "e⁻ + Re(OH) → Re⁺ + OH + 2 e⁻", "eV": {"ωB97M-V": 11.5, "PBE0-D3(BJ)": 11.1, "r²SCAN-D4": 11.15, "B2GP-PLYP-D3(BJ)": 11.39, "CCSD(T)": 11.13}, "agreement": "They agree on its sign, and span 0.40 eV (3% of ωB97M-V's).", "of_which_eV": {"zero-point": -0.1, "spin–orbit": 0.37}, "dissociation_energy_of_Re(OH)⁺_into_these_in_ωB97M-V_eV": 3.57}, {"dissociative ionisation": "e⁻ + Re(OH) → Re + OH⁺ + 2 e⁻", "eV": {"ωB97M-V": 16.52, "PBE0-D3(BJ)": 16.55, "r²SCAN-D4": 16.79, "B2GP-PLYP-D3(BJ)": 16.49, "CCSD(T)": 16.34}, "agreement": "They agree on its sign, and span 0.45 eV (3% of ωB97M-V's).", "of_which_eV": {"zero-point": -0.14, "spin–orbit": 0.34}, "dissociation_energy_of_Re(OH)⁺_into_these_in_ωB97M-V_eV": 8.58}, {"dissociative attachment": "e⁻ + Re(OH) → Re + OH⁻", "eV": {"ωB97M-V": 1.83, "PBE0-D3(BJ)": 2.02, "r²SCAN-D4": 2.19, "B2GP-PLYP-D3(BJ)": 1.82, "CCSD(T)": 1.64}, "agreement": "They agree on its sign, and span 0.55 eV (30% of ωB97M-V's).", "of_which_eV": {"zero-point": -0.09, "spin–orbit": 0.34}, "dissociation_energy_of_Re(OH)⁻_into_these_in_ωB97M-V_eV": 2.54}, {"ion pair": "e⁻ + Re(OH) → Re⁺ + OH⁻ + e⁻", "eV": {"ωB97M-V": 9.8, "PBE0-D3(BJ)": 9.52, "r²SCAN-D4": 9.54, "B2GP-PLYP-D3(BJ)": 9.66, "CCSD(T)": 9.35}, "agreement": "They agree on its sign, and span 0.45 eV (5% of ωB97M-V's).", "of_which_eV": {"zero-point": -0.09, "spin–orbit": 0.37}}]}], "notes": ["In ωB97M-V the lowest dissociative ionisation here is e⁻ + Re(OH) → Re⁺ + OH + 2 e⁻, at 11.50 eV. It's the lowest in the other methods too."]}, "structures": [{"species": "Re(OH)", "spin": "quintet", "⟨S²⟩_in_ωB97M-V": 6.04, "spins_relaxed": ["singlet", "triplet", "quintet", "septet"], "starts_relaxed": {"by the learned potential": 40, "by DFT": 20}, "in_ωB97X-D3(BJ)": {"parts": [{"part": "Re", "count": 1, "Hirshfeld_charge_e": 0.14, "Hirshfeld_spin": 3.83}, {"part": "OH", "count": 1, "distances_Å": {"Re–O": 1.87}, "Hirshfeld_charge_e": -0.14, "Hirshfeld_spin": 0.17}], "zero_point_energy_eV": 0.328, "harmonic_wavenumbers_cm⁻¹": "723 752 3823", "atoms_Å": "Re 0.000 0.000 0.000; O 0.658 -0.278 1.728; H 1.282 -1.009 1.818"}}, {"species": "Re(OH)⁺", "spin": "sextet", "⟨S²⟩_in_ωB97M-V": 8.76, "spins_relaxed": ["doublet", "quartet", "sextet"], "starts_relaxed": {"by the learned potential": 42, "by DFT": 9}, "in_ωB97X-D3(BJ)": {"parts": [{"part": "Re", "count": 1, "Hirshfeld_charge_e": 0.99, "Hirshfeld_spin": 4.73}, {"part": "OH", "count": 1, "distances_Å": {"Re–O": 1.835}, "Hirshfeld_charge_e": 0.0, "Hirshfeld_spin": 0.27}], "zero_point_energy_eV": 0.327, "harmonic_wavenumbers_cm⁻¹": "693 794 3788", "atoms_Å": "Re 0.000 0.000 0.000; O 0.694 -0.342 1.664; H 1.353 -1.011 1.901"}}, {"species": "Re(OH)⁻", "spin": "sextet", "⟨S²⟩_in_ωB97M-V": 8.78, "spins_relaxed": ["doublet", "quartet", "sextet"], "starts_relaxed": {"by the learned potential": 42, "by DFT": 12}, "in_ωB97X-D3(BJ)": {"parts": [{"part": "Re", "count": 1, "Hirshfeld_charge_e": -0.61, "Hirshfeld_spin": 4.83}, {"part": "OH", "count": 1, "distances_Å": {"Re–O": 2.047}, "Hirshfeld_charge_e": -0.39, "Hirshfeld_spin": 0.17}], "zero_point_energy_eV": 0.302, "harmonic_wavenumbers_cm⁻¹": "460 564 3852", "atoms_Å": "Re 0.000 0.000 0.000; O -0.054 -1.493 1.398; H -0.343 -1.200 2.268"}}], "notes_on_the_results": {"doubts": ["ωB97M-V is 0.45 eV from CCSD(T) for e⁻ + Re(OH) → Re⁺ + OH⁻ + e⁻ (and over 0.35 eV for 1 more threshold), so the main value is unsure.", "The spin–orbit shift, which is only rough for a transition metal's ions, is 0.37 eV for e⁻ + Re(OH) → Re⁺ + OH⁻ + e⁻ (and over 0.3 eV for 4 more thresholds)."]}, "run_times": ["search over shapes, conformers and spins, with the learned potential OrbMol-v2 (3 atoms): 16 s on 4 vCPUs (AMD EPYC).", "ωB97X-D3(BJ) relaxations of a neutral species, with its vibrations, and its single points in four functionals and with spin–orbit coupling, and its ions at that structure, its Hartree–Fock orbitals and its dipole in small fields, in PySCF, 3 runs (1 to 3 atoms): 21 to 495 s each on 4 vCPUs (AMD EPYC).", "CCSD(T) in a quadruple-zeta basis, in PySCF, 3 runs (3 atoms): 65 to 203 s each on 8 vCPUs (AMD EPYC).", "search over the ions' shapes, conformers and spins, with the learned potential OrbMol-v2 (3 atoms): 16 s on 4 vCPUs (AMD EPYC).", "ωB97X-D3(BJ) relaxations of a cation, with its vibrations, and its single points in four functionals and with spin–orbit coupling, in PySCF, 3 runs (1 to 3 atoms): 16 to 132 s each on 4 vCPUs (AMD EPYC).", "ωB97X-D3(BJ) relaxations of an anion, with its vibrations, and its single points in four functionals and with spin–orbit coupling, in PySCF, 2 runs (2 to 3 atoms): 16 to 400 s each on 4 vCPUs (AMD EPYC).", "CCSD(T) in a quadruple-zeta basis, in PySCF, 5 runs (1 to 2 atoms): 8 to 49 s each on 4 vCPUs (AMD EPYC).", "ωB97X-D3(BJ) relaxations of an anion, in PySCF (1 atoms): 19 s on 4 vCPUs (AMD EPYC)."]}